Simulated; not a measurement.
{"material": "amorphous C₅₃H₄₇ at 1.715 g/cm³", "nominal_atomic_percent": {"C": 53.0, "H": 47.0}, "how_its_cells_were_made": "Learned potentials (NEPs) cooled 6 melts of about 149 atoms (starting temperature 4000 K) at 8.8 to 35 K/ps, at the stated density. Of several coolings of each, the amorphous one of lowest energy was annealed by the learned potential PET-MAD. The amorphous ones were 6 from NEP89. VASP, in r²SCAN+rVV10 without spin, then relaxed each glass's atoms at 0 K. Springs hindered gas molecules from forming while it was hot. The density is an input. So fast a quench leaves far more dangling bonds than a real film has, and the composition may really crystallise or unmix.", "remarks": ["Some of these results are doubtful; see the notes after them."], "cell": "Number 5 of 6. One cell's values scatter about the glass's.", "atoms_in_the_cell": {"C": 79, "H": 70}, "structure": {"method": "A learned potential's quench, last relaxed in r²SCAN+rVV10 by our DFT code.", "cubic_cell_side_angstrom": 9.957, "positions_angstrom": {"C": [[3.2, 9.24, 7.89], [5.98, 4.4, 9.46], [8.78, 9.89, 2.24], [5.32, 3.11, 3.1], [0.39, 6.07, 5.22], [4.74, 5.7, 3.46], [6.54, 6.69, 8.53], [9.36, 6.64, 2.24], [4.69, 6.3, 6.27], [4.49, 7.94, 1.79], [1.87, 7.84, 5.84], [0.26, 6.21, 8.89], [5.89, 1.16, 9.8], [5.4, 8.75, 2.67], [0.29, 3.86, 8.24], [8.58, 6.37, 3.49], [3.74, 2.13, 5.63], [0.55, 1.68, 9.76], [9.51, 3.65, 1.5], [6.53, 5.81, 9.74], [7.54, 8.45, 6.32], [0.13, 1.25, 3.93], [7.08, 8.12, 8.77], [3.0, 8.61, 5.55], [9.05, 0.16, 3.73], [4.67, 4.27, 2.94], [0.6, 4.42, 0.69], [7.21, 6.9, 6.14], [8.81, 6.48, 0.9], [0.1, 4.31, 6.9], [7.13, 5.98, 3.26], [1.47, 0.54, 9.59], [4.66, 4.24, 8.73], [4.67, 3.29, 7.61], [9.59, 7.07, 9.77], [3.45, 8.72, 4.23], [0.23, 2.37, 8.4], [5.14, 0.4, 8.76], [5.97, 6.12, 4.18], [5.92, 0.07, 7.51], [1.49, 7.69, 7.2], [3.51, 4.88, 8.99], [9.32, 5.45, 4.45], [1.05, 9.45, 8.88], [7.81, 0.52, 4.57], [9.11, 3.64, 6.08], [7.72, 5.71, 0.66], [4.33, 6.48, 2.17], [2.57, 8.34, 3.18], [5.07, 9.52, 6.37], [8.76, 2.02, 7.95], [2.27, 4.14, 3.01], [5.61, 9.31, 5.11], [7.09, 9.18, 5.03], [4.8, 9.02, 4.01], [7.32, 6.09, 7.41], [0.51, 5.6, 6.56], [5.92, 6.53, 5.45], [3.09, 8.63, 1.79], [1.16, 7.18, 4.82], [3.64, 5.65, 1.39], [3.78, 9.12, 6.61], [2.92, 0.67, 0.02], [0.8, 1.12, 5.27], [3.25, 5.98, 9.95], [6.29, 2.6, 4.04], [8.76, 4.29, 4.86], [3.74, 3.19, 6.65], [3.83, 0.1, 8.89], [6.89, 1.42, 3.79], [0.63, 7.2, 2.33], [8.34, 2.68, 6.7], [1.95, 8.69, 8.09], [0.79, 6.55, 7.59], [3.48, 4.3, 2.03], [6.94, 8.94, 7.59], [0.31, 4.79, 9.23], [3.11, 0.19, 1.49], [1.42, 7.6, 3.45]], "H": [[1.85, 3.14, 2.93], [0.1, 0.77, 6.03], [6.4, 3.15, 4.96], [8.42, 0.86, 1.79], [0.88, 1.2, 3.14], [9.47, 9.19, 4.14], [1.01, 2.34, 0.5], [3.13, 1.3, 5.98], [5.64, 9.68, 2.16], [9.71, 9.61, 1.74], [6.5, 1.93, 9.36], [2.59, 4.25, 4.05], [4.97, 2.34, 2.42], [8.17, 1.04, 5.45], [9.6, 2.22, 3.84], [7.49, 4.98, 1.4], [9.57, 1.34, 0.23], [5.9, 3.91, 0.48], [8.61, 7.34, 4.0], [5.5, 6.81, 8.27], [8.64, 0.92, 7.87], [6.81, 6.5, 2.36], [9.93, 2.78, 1.98], [5.54, 2.65, 7.53], [4.74, 1.74, 5.47], [5.81, 6.25, 0.49], [0.0, 9.41, 8.59], [2.2, 6.26, 9.87], [8.1, 2.3, 8.78], [6.63, 1.01, 2.82], [4.88, 7.99, 0.77], [9.83, 8.12, 9.82], [0.86, 5.32, 1.21], [4.46, 7.1, 6.95], [8.35, 6.01, 7.72], [1.08, 7.41, 1.38], [9.1, 4.26, 2.29], [1.54, 3.87, 0.65], [2.66, 4.6, 8.39], [6.99, 5.07, 7.19], [4.86, 5.41, 6.85], [3.33, 2.45, 4.68], [3.49, 3.48, 1.31], [8.16, 7.95, 9.0], [0.93, 1.95, 7.66], [7.1, 4.93, 2.98], [8.0, 6.55, 5.51], [8.06, 9.1, 2.04], [3.89, 5.82, 4.12], [2.89, 3.87, 6.65], [7.28, 8.46, 4.24], [6.36, 8.24, 2.78], [1.49, 4.86, 2.86], [6.58, 0.52, 0.4], [3.8, 6.11, 5.69], [8.68, 3.3, 0.87], [6.41, 1.0, 7.18], [3.79, 6.88, 9.63], [6.61, 8.56, 9.65], [4.0, 0.65, 1.91], [8.64, 8.48, 6.41], [1.21, 2.07, 5.61], [1.6, 0.39, 5.22], [2.49, 8.17, 1.02], [7.94, 3.89, 4.3], [6.74, 3.85, 8.91], [7.36, 2.45, 6.32], [2.28, 0.65, 2.05], [5.22, 1.63, 0.56], [3.14, 1.75, 0.05]]}}, "density": {"method": "It's an input.", "g_per_cm3": 1.72}, "pressure": {"method": "The static pressure at that density, in r²SCAN+rVV10 by our DFT code.", "known_error": "It was within 1.5 GPa of VASP's in 19 films. It depends on the quench, and isn't a prediction of a deposited film's stress.", "gpa": 6.8}, "thermal_conductivity": {"method": "Calculated by the harmonic theory of Allen and Feldman, in r²SCAN+rVV10 without spin, by our plane-wave PAW DFT code. That relaxed the cell's atoms again at its volume, to 0.003 eV/Å, and found its force constants by perturbation theory, at 500 eV and the k-point (¼, ¼, ¼). They were interpolated to 4×4×4 wavevectors. The long-ranged forces of the Born charges are left out in this cell, where the filled and empty levels at that k-point, which may be a defect's, lie within 0.5 eV, and the levels there are smeared by 0.05 eV. A mode's diffusivity sums its couplings to the others by the heat flux, and we gave that sum's delta function a Gaussian's standard deviation of 2.5 meV, which is four spacings of the lower half of the modes. The modes have Bose–Einstein statistics, and the structure is frozen at every temperature. Anharmonicity, the long free paths of sound waves, any electrons' heat and a film's interfaces are left out.", "known_error": "It failed its check, and can read far too low. For 17 films of silicon nitride, silicon and carbon at room temperature, it gave a median 0.7 of the measured value, and 0.4 to 1.0 for eight in ten. It told them apart no better than one constant does. Hydrogenated silicon came out at a third of the measured value, and a bulk diamond-like carbon at under a tenth. Three carbon films read 0.8 to 1.5 at room temperature, and 0.4 to 0.9 at 100 K.", "at_300_k_w_per_m_k": 0.877, "along_x_y_and_z_at_300_k_w_per_m_k": [0.784, 0.803, 1.04], "by_temperature_w_per_m_k": {"100 K": 0.343, "150 K": 0.516, "200 K": 0.66, "250 K": 0.778, "300 K": 0.877, "400 K": 1.03, "500 K": 1.13, "600 K": 1.21}}, "notes_on_the_results": {"remarks": ["The cells together hold free molecules, which a real film might lose: 1 C2H6."]}, "run_times": ["r²SCAN+rVV10 relaxation, perturbation theory and Allen–Feldman sums in our DFT code (149 atoms): 682 s on 16 vCPUs (AMD EPYC)."]}